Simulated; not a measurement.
{"formula": "KPt6AgB2", "space_group": "P6/mmm", "property": "optical response and colour of a metal", "method": {"name": "r²SCAN", "program": "dft", "known_error": "In our tests on 21 metals, its reflectance near 633 nm missed the measured one by 4 percentage points in the median, but by 19 to 28 in copper, TiN and AuAl₂, and in an earlier test by 38 in VN."}, "notes": ["The spectrum is that of independent particles, without local fields or spin–orbit coupling. The free electrons' damping isn't calculated, but taken as 0.1 eV. The transitions between bands are smeared by 0.1 eV, and their lifetimes, which would smooth peaks and dips, are left out.", "A reflectance is a flat surface's at normal incidence, and the colour is that of its mirror reflection in daylight. They and ε are means over polarisations. The film is free-standing and has that mean ε, and the sunlight is AM1.5G. The sphere is far smaller than the wavelength, and a value for a range is a mean over photon energy.", "The lowest plasmon is taken as the first energy at which ε₁ rises through zero with an ε₂ under 2, or under 5 if that zero is sharp. The strongest peak of energy loss can lie far higher. Over 8 eV ε₁ often grazes zero, so the plasmon can be many eV wide, and another zero could have counted. Its energy hasn't been tested against measurement."], "structure": {"cell": {"a": 5.595, "c": 5.578}, "sites": [["K", "1a", 0, 0, 0], ["Pt", "6i", 0.5, 0, 0.2593], ["Ag", "1b", 0, 0, 0.5], ["B", "2c", "1/3", "2/3", 0]], "relaxed_in": "r²SCAN", "starting_structure": "a calculated one, made by putting other elements into a structure from the Materials Project or the Crystallography Open Database and relaxing it with the learned potential PET-OMat"}, "values": {"unscreened_plasma_energy_of_free_electrons_eV": 5.74, "least_unscreened_plasma_energy_over_polarisations_eV": 5.05, "polarisation_of_plasmon_and_onset": "along c", "lowest_plasmon_eV": 16.71, "interband_onset_eV": null, "reflectance_percent": {"450 nm": 58, "550 nm": 59, "633 nm": 63, "650 nm": 64}, "permittivity_at_633_nm": {"ε1": -10, "ε2": 16}, "interband_ε2": {"0.5 eV": 31, "0.75 eV": 19, "1 eV": 22, "1.25 eV": 35, "1.5 eV": 43, "2 eV": 15, "3 eV": 9.4, "5 eV": 5.7}, "plasmonic_quality_−ε1/ε2_at_633_nm": 0.64, "colour_CIELAB": {"L*": 82, "a*": 1, "b*": 1, "C*": 2}, "sunlight_absorbed_by_an_opaque_piece_percent": 34, "daylight_through_a_10_nm_film_percent": 28, "width_of_hyperbolic_range_eV": 0.0, "absorption_of_a_small_sphere_in_water_um2_per_um3": {"400 to 700 nm": 20, "700 to 1350 nm": 3.8}, "mean_interband_ε2_from_800_to_2500_nm": 29}, "ground_state": {"method": "r²SCAN", "program": "dft", "energy_above_hull_meV_per_atom": 16, "magnetic_order": "none"}, "notes_on_the_results": {"notes": ["The free electrons' plasma energy is 5.74 eV (5.0 across c and 6.9 along c). The plasmon is given for light polarised along c, where the crystal conducts best. That polarisation's ε₁ first rises through zero at 2.10 eV, but with an ε₂ of 13 that is too damped to count as a plasmon. The lowest zero that is sharp, or has little loss, is the plasmon at 16.71 eV.", "Up to 8 eV, the mean ε₂ of the transitions between bands has a local peak of 46 at 1.4 eV. For light polarised along c, the ε₂ of the transitions between bands is already over 1 at 0.3 eV, the lowest energy that is looked at, so no onset is given. A clear window, in which it stays under 1 just above the plasmon, is looked for only where the plasmon lies under 5 eV.", "At 633 nm, by axis, ε is −14 + 17i across c and −1.3 + 13i along c. Depending on the polarisation, it reflects 71% across c and 48% along c, a contrast of 22 points by the unrounded values.", "The absorption of a small sphere of it in water has no strong, clear peak between 0.5 and 5 eV, but rises to 66 μm² per μm³ by 5 eV. The sphere's plasmon needs ε₁ near −3.5 and a small ε₂.", "From 3.94 eV to 5.20 eV, ε₁ is negative for one polarisation and positive for another, and that is the widest of several such stretches. But to count as hyperbolic it has to be larger in size than ε₂ in both, and no such range is 0.05 eV wide. Within that stretch it comes nearest at 4.84 eV, where ε is 0.99 + 6.0i across c and −0.90 + 4.9i along c."]}, "run_times": {"this_property": ["r²SCAN single point with independent-particle optics (10 atoms, 8×8×8 k-mesh, 150 bands, k·p interpolation between the k-points): 51 s on 4 vCPUs (AMD EPYC)."]}}